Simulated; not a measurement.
{"formula": "Y8SnGe5", "space_group": "I-4", "property": "orbital make-up of the electronic states", "method": {"name": "r²SCAN, with Löwdin's projections of the states", "program": "our DFT code", "known_error": "In our tests on 61 crystals, our DFT code and VASP agreed within 0.05 eV on a centre and 1 point on a share nine times in ten, but another choice of orbitals often changes a share by 10 to 60% of itself, and typically moves a centre by 0.1 eV, or by 0.3 for an early metal's d and 0.7 for a metal's p."}, "notes": ["Our DFT code projects the states on free atoms' orbitals, made orthogonal by Löwdin's method, and our own script averages over energy, so counts and shares are approximate.", "A shell's centre is the mean energy of the middle 80% of its filled states, over all its element's atoms, and its marks are the means around their 10% and 90% points. Its count includes its share of the bonds, so a formally empty shell has one too.", "Energies are from the Fermi level, and states are counted down to −17 eV. A shell may have gaps between its marks, so its centre is a mean and needn't be a level. Weight in a distant band can pull a mark far out, and the centre too.", "Densities of states are of both spins, and are converged to about 5%, except beside narrow peaks and in dips. Those at the Fermi level are averaged over about 0.1 eV, so beside a steep edge they take in its tail.", "The rest of the states lies in shells that aren't named, such as most elements' outer s, or in no orbital, as between the atoms. Most metals' empty p shells aren't projected on, so their neighbours' counts and shares take in part of that weight.", "The d shell of Y is wide enough to take in part of the neighbours' states, so its weight in the filled states and at the Fermi level can be too high.", "These states are calculated without spin–orbit coupling, which would split Sn 5p."], "caution": "Some of these results are doubtful; see the notes after them.", "structure": {"cell": {"a": 8.949, "c": 8.886}, "sites": [["Y", "8g", 0.0632, 0.1875, 0.3127], ["Y", "8g", 0.0682, 0.3235, 0.9379], ["Sn", "2a", 0, 0, 0], ["Ge", "2c", 0, 0.5, 0.25], ["Ge", "8g", 0.1263, 0.2508, 0.6254]], "relaxed_in": "r²SCAN", "starting_structure": "a calculated one from the Alexandria database"}, "values": {"filled_shells": {"Y 4d": {"electrons_per_atom": 2.0, "centre_eV": -2.35, "lower_mark_eV": -6.9, "upper_mark_eV": -1.0}, "Sn 5s": {"electrons_per_atom": 1.3, "centre_eV": -7.6, "lower_mark_eV": -8.1, "upper_mark_eV": -6.2}, "Sn 5p": {"electrons_per_atom": 3.2, "centre_eV": -2.14, "lower_mark_eV": -3.7, "upper_mark_eV": -1.0}, "Ge 4s": {"electrons_per_atom": 1.4, "centre_eV": -8.42, "lower_mark_eV": -9.0, "upper_mark_eV": -7.2}, "Ge 4p": {"electrons_per_atom": 3.3, "centre_eV": -2.16, "lower_mark_eV": -3.6, "upper_mark_eV": -1.1}}, "states_at_the_fermi_level_per_eV_per_atom": 0.07, "mean_states_per_eV_per_atom_in_ranges_from_the_fermi_level": {"−1.5 to 0 eV": 0.49, "−0.3 to 0 eV": 0.034, "0 to 0.3 eV": 0.87, "0 to 1.5 eV": 0.66}, "shares_at_the_fermi_level_percent": {"Y 4d": 90, "Ge 4p": 3, "Sn 5p": 1, "the rest": 5}, "states_at_the_fermi_level_per_eV_per_atom_of_its_element": {"Y 4d": 0.11, "Sn 5s": 0.001, "Sn 5p": 0.01, "Ge 4s": 0.001, "Ge 4p": 0.007}}, "ground_state": {"method": "r²SCAN", "program": "our DFT code", "energy_above_hull_meV_per_atom": 12, "magnetic_order": "none"}, "notes_on_the_results": {"notes": ["Averaged over about 0.1 eV, the curve that gives the ranges' means has 0.288 at its own Fermi level, so the figures at the Fermi level depend much on how the states are smeared and sampled.", "Within 1.5 eV of the Fermi level the density of states, per eV and atom and averaged over about 0.1 eV, is highest (1.24) at −1.40 eV. It stays above half of that from −2.43 to −0.83 eV, which reaches beyond those 1.5 eV. Within 1.5 eV of the Fermi level it is lowest (0.029) at −0.20 eV."]}, "run_times": {"this_property": ["Our DFT code, r²SCAN single point with density of states (14 atoms, 6×6×6 k-mesh, 11×11×11 k-mesh for the density of states): 1.7 min on 16 vCPUs (AMD EPYC)."]}}